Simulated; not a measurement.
{"formula": "MgSc2HfN4", "space_group": "P2/m", "property": "effective masses", "method": {"name": "r²SCAN without spin–orbit coupling or phonons, as the bare bands' conductivity masses, averaged over each edge's carriers at 300 K", "program": "The DFT code and BoltzTraP2 26.3.1"}, "notes": ["A carrier's mass is the harmonic mean over directions.", "The distance to the next band is the least at one k-point, among the states within 0.1 eV of the edge."], "caution": "Some of these results are doubtful; see the notes after them.", "values": {"electron_mass_mₑ": 0.26, "electron_masses_by_direction_mₑ": {"along b": 0.17, "along [101]": 0.18, "along [10−1]": 2.8}, "electron_density_of_states_mass_mₑ": 0.42, "effective_density_of_conduction_states_at_300_K_per_cm3": 6.8e+18, "conduction_bottom_at": "Γ", "distance_to_the_next_conduction_band_eV": 2.89, "hole_mass_mₑ": 0.62, "hole_masses_by_direction_mₑ": {"at 11° from [10−1]": 0.45, "along b": 0.68, "at 11° from [101]": 0.88}, "hole_density_of_states_mass_mₑ": 0.83, "effective_density_of_valence_states_at_300_K_per_cm3": 1.9e+19, "valence_top_at": "Γ", "distance_to_the_next_valence_band_eV": 0.0}, "structure": {"cell": {"a": 5.462, "b": 3.182, "c": 5.478, "beta": 109.05}, "sites": [["Mg", "1a", 0, 0, 0], ["Sc", "1f", 0, 0.5, 0.5], ["Sc", "1g", 0.5, 0, 0.5], ["Hf", "1e", 0.5, 0.5, 0], ["N", "2m", 0.2563, 0, 0.754], ["N", "2n", 0.2582, 0.5, 0.2519]], "relaxed_in": "r²SCAN", "starting_structure": "a calculated one from the Alexandria database"}, "ground_state": {"method": "r²SCAN", "program": "dft", "energy_above_hull_meV_per_atom": 28, "magnetic_order": "none"}, "notes_on_the_results": {"notes": ["The gap of these bands, 0.15 eV, is well under HSE06's with spin–orbit coupling, 0.72, so a light band's mass is probably too light.", "The remaining notes are on the crystal's structure and ground state.", "In r²SCAN, a gap as narrow as this crystal's is often half the real one, or less."], "on_the_method": {"known_error": "These bands' gap is far from HSE06's, which our tests don't cover, and a light band's mass can then be off by a factor of two or more."}}, "run_times": {"this_property": ["r²SCAN single point with band energies (8 atoms, 250 k-points, bands at 174 k-points): 15 s on 4 vCPUs (AMD EPYC).", "r²SCAN single point with band energies, 4 runs (8 atoms, 250 k-points): from 7 s (bands at 258 k-points) to 9 s (bands at 269 k-points) on 16 vCPUs (AMD EPYC), summing to 32 s.", "BoltzTraP2, band interpolation and Boltzmann transport (8 atoms, 4 bands, 673 irreducible k-points): 11 s on 4 vCPUs (Intel Xeon).", "Together these used 10 vCPU-minutes."]}}